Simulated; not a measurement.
{"formula": "K3PuP2S8", "space_group": "P2_1/c", "property": "refractive index and optical absorption", "method": {"name": "r²SCAN+rVV10 by independent particles, moved to HSE06's gap, without excitons, local fields, phonons or spin–orbit coupling", "program": "dft", "known_error": "We have no test on magnets, and in our tests on 54 other crystals with direct gaps over 1.2 eV, it missed the refractive index measured below the gap by 3% on average."}, "notes": ["Spin–orbit coupling, which is left out, splits a partly filled f shell, and may change the gap and this spectrum markedly.", "The onsets share the error of HSE06's gap. We have no test on such magnets, and in our tests on four magnetic dioxides of actinides HSE06 missed the measured gap by 0.3 eV on average.", "Coordinates of k are in the reciprocal axes of the conventional cell.", "The remaining notes are on the crystal's structure and ground state.", "A partly filled 5f shell has several states in r²SCAN, and a calculation can end in one that is up to 0.1 eV per atom above the lowest, with another gap and another ranking of the magnetic orders.", "r²SCAN puts the filled 5f levels of plutonium too high and the empty ones too low, so the real gap may be much wider than r²SCAN's.", "With spin–orbit coupling a gap in r²SCAN+rVV10 is usually too narrow, so it needn't be nearer the real one than the gap without.", "r²SCAN+rVV10 can choose the wrong magnetic order, or give one to a crystal that really has none."], "caution": "Some of these results are doubtful; see the notes after them.", "values": {"refractive_index_at_long_wavelengths": 2.02, "electronic_permittivity": 4.08, "refractive_index_at_589_nm": 2.08, "refractive_index_at_589_nm_by_polarisation": {"along b": 2.05, "along c": 2.07, "along a": 2.12}, "birefringence_at_long_wavelengths": 0.047, "birefringence_at_589_nm": 0.072, "abbe_number": 19, "onset_of_direct_absorption_at_1_per_μm_eV": 2.79, "onset_above_band_gap_eV": 0.0, "onset_of_direct_absorption_at_10_per_μm_eV": 5.25, "direct_absorption_at_589_nm_per_μm": 0, "efficiency_of_an_ideal_solar_cell_0.5_μm_thick_by_direct_absorption_percent": 4.6}, "structure": {"cell": {"a": 8.9, "b": 17.02, "c": 9.368, "beta": 88.41}, "sites": [["K", "4e", 0.1066, 0.2084, 0.1363], ["K", "4e", 0.2296, 0.0251, 0.5186], ["K", "4e", 0.3925, 0.7023, 0.8627], ["Pu", "4e", 0.278, 0.5101, 0.4665], ["P", "4e", 0.0267, 0.6005, 0.723], ["P", "4e", 0.4905, 0.1058, 0.2468], ["S", "4e", 0.0387, 0.0192, 0.182], ["S", "4e", 0.0681, 0.6286, 0.9264], ["S", "4e", 0.1721, 0.6562, 0.5853], ["S", "4e", 0.1899, 0.1304, 0.8223], ["S", "4e", 0.2865, 0.6208, 0.2238], ["S", "4e", 0.3645, 0.174, 0.3764], ["S", "4e", 0.4533, 0.5144, 0.7469], ["S", "4e", 0.454, 0.1296, 0.0356]], "relaxed_in": "r²SCAN+rVV10", "starting_structure": "a measured one from the Crystallography Open Database"}, "ground_state": {"method": "r²SCAN+rVV10", "program": "dft", "energy_above_hull_meV_per_atom": 0, "magnetic_order": "antiferromagnetic", "kind_of_order_is_decided_in_this_method": false}, "notes_on_the_results": {"notes": ["Every transition is moved up by 1.94 eV, which makes the least direct gap 2.79 eV, as in HSE06. That is also its band gap.", "The transition across r²SCAN+rVV10's least direct gap, at the zone-boundary point k = (0.5, 0, 0.5), is weak: its Kane energy 2|p|²/m is 0.03 eV, as a mean over polarisations. No transition at that point up to 3.0 eV higher has a mean Kane energy of 1 eV.", "Some polarisation reaches 1 per μm at 2.79 eV, but from 3.25 to 3.41 eV none does, and only at 3.91 eV do they all. The first polarisation lies along a and the last at 20° from c, 71° apart. In between, the strongest absorption falls back to 0.00 per μm, at 3.33 eV.", "Sunlight (AM1.5G) offers 3.2 mA/cm² above the band gap of 2.79 eV, of which a film 500 nm thick on a mirror, with no reflection at its front, absorbs 2.0. With only the radiative loss of a perfect absorber with that gap, a film's efficiency would be 4.6%. That is as uncertain as the absorption near the edge.", "The shift exceeds the gap that it corrects, so the strength of the absorption near the edge is uncertain. Where that absorption is strong, the index is uncertain too, even at long wavelengths. In a magnet one shift for all transitions is crude, and those within an ion's own shell, which colour many such crystals, are missing. With Pu, spin–orbit coupling could lower the edge by anything from almost nothing to about 1.2 eV, and no value from this spectrum is corrected for that. If p, d or f levels of Pu form a band edge, spin–orbit coupling mixes them, which can brighten a weak or forbidden transition, though not one that parity forbids, and can shrink the spread between polarisations. r²SCAN+rVV10 misplaces the f levels of Pu, so the transitions from or to them are unreliable.", "A weaker band lies below the main absorption, and the onset at 1 per μm may be either's.", "The remaining notes are on the crystal's structure and ground state.", "The ground state's moments on plutonium are the spins alone, without the orbital moments that spin–orbit coupling brings. The real moments on plutonium, and their order, may be quite different, or they may vanish.", "The magnetic order is undecided, since the lowest states are too close to rank with confidence.", "The ground state's band edges weren't searched for again with spin–orbit coupling, so its gap with that may be too wide."]}, "run_times": {"this_property": ["HSE06 single point with band energies, 2 runs (56 atoms, 4 k-points, bands at 6 k-points, spin-polarised): 98 min to 2.7 h each on 32 vCPUs (Intel Xeon).", "PBEsol+U single point, 2 runs (56 atoms, 4 k-points, spin-polarised): 22 to 71 s each on 16 vCPUs.", "PBEsol+U search for the lowest filling of the orbitals (56 atoms, 4 k-points, spin-polarised, light settings): 3.4 min on 16 vCPUs (Intel Xeon).", "r²SCAN+rVV10 single point with independent-particle optics (56 atoms, 36 k-points, 304 empty bands, k·p interpolation between the k-points, spin-polarised): 2.8 h on 32 vCPUs (Intel Xeon).", "r²SCAN+rVV10 single point with independent-particle optics (56 atoms, 36 k-points, 1 k-point for the optics, 130 empty bands, spin-polarised): 13 min on 16 vCPUs (AMD EPYC).", "Together these used 231 vCPU-hours."]}}